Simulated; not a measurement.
{"property": "migration barrier of a dopant or an impurity", "host": "Cu2O", "host_structure": "cuprite", "guest": "V", "defect": "interstitial V", "charge": 2, "unpaired_electrons": 1, "choice_of_charge": "A rough first look in r²SCAN tried the charges +5, +4, +3 and +2, and set aside +5 and +4, for which it had no lowest form that held its carriers. This one was taken as the lowest of the rest over part of the gap. It needn't be the stable one at a given Fermi level.", "definition": "The highest point of the lowest path that was found on which the guest can travel without end in at least one direction, counted from the defect's lowest form (a form is a relaxed local minimum), at a fixed charge and spin. As for diffusion in equilibrium, the path needn't pass through that form, though a guest that starts there has to get out of it first. The guest may take a host atom's site while that atom stays beside it (within 3.3 Å for the lowest form, unless the path has a lower one, and about 4.7 Å on the way, or 0.3 Å more in the larger cell). It leaves out the energy to form the defect, and any trapping at others.", "method": "Plane-wave PAW DFT in our DFT code, on the host's r²SCAN lattice, with the supercell fixed and all atoms free. Forms were relaxed from many starts and joined by climbing-image elastic bands, in r²SCAN at 420 eV, in 96 sites with one mean-value k-point. The search then went on from its low forms and hops in 192 sites with one mean-value k-point. In all it took 200 relaxations and 181 bands in r²SCAN. r²SCAN's barrier is from single points on the deciding structures, at 520 eV with 2×2×2 k-points. HSE06's adds to each of those the change from r²SCAN to HSE06 in the 96-site cell, where both relaxed the forms and the bands. HSE06 had no search of its own. The number of unpaired electrons was held, and a path on which it changes could be lower. A charged cell has a uniform background, and no correction, which would nearly cancel in a barrier. There is no zero-point, thermal, spin–orbit or added dispersion term.", "known_errors": "Against measured barriers of interstitials, r²SCAN missed 13 in covalent semiconductors, mostly silicon, by 0.11 eV on average (at worst 0.75 too low); 5 of H, Li and He in TiO₂, SnO₂ and In₂O₃ by 0.42 eV on average (at worst 1.15 too low); and 10 loosely measured ones, most in nitrides, by 0.43 eV on average (at worst 1.15 too low). HSE06 did about as well. None was of a halogen or in HfO₂, ZrO₂ or Al₂O₃, and a measured barrier can include trapping or be along a harder direction. The search can miss a lower form or path. A second one, with other random starts and twice the effort, moved 3 of 97 barriers by over 0.1 eV. VASP, on the same structures, came within 0.02 eV of 18 r²SCAN barriers of closed-shell defects in hosts with a gap, on average, and 0.11 at worst.", "doubts": ["Some of these results are doubtful; see the notes after them."], "migration_barrier_eV": {"r2SCAN": null, "HSE06": null}, "why_null": {"r2SCAN": "In r²SCAN, at the lowest form, holes have spread into the host's valence band, so the defect doesn't hold this charge there.", "HSE06": "In r²SCAN, at the lowest form, holes have spread into the host's valence band, so the defect doesn't hold this charge there."}, "path": {"about": "Structures and energies here are r²SCAN's as relaxed, before the final single points, and energies count from form A. A letter stands for all of a form's copies by symmetry, and a hop may be taken either way. Up to five of the lowest forms are listed, with those on the path. Other atoms than those named may lie well off their sites.", "forms": {"A": {"r2SCAN_energy_eV": 0.0, "is": "V between the sites, with a displaced Cu atom 2.7 Å from it. Nearest to the guest are 4 O at 1.70 to 1.89 Å."}, "B": {"r2SCAN_energy_eV": 0.3, "is": "V between the sites, with a displaced Cu atom 3.2 Å from it. Nearest to the guest are 4 O at 1.68 to 1.86 Å."}, "C": {"r2SCAN_energy_eV": 0.39, "is": "V between the sites. Nearest to the guest are 3 O at 1.66 to 1.85 Å."}, "D": {"r2SCAN_energy_eV": 0.5, "is": "V between the sites, with a displaced Cu atom 3.0 Å from it. Nearest to the guest are 4 O at 1.80 to 1.90 Å."}, "E": {"r2SCAN_energy_eV": 0.51, "is": "V between the sites. Nearest to the guest are 3 O at 1.69 to 1.83 Å."}, "F": {"r2SCAN_energy_eV": 0.59, "is": "V between the sites. Nearest to the guest are 3 O at 1.67 to 1.92 Å."}, "G": {"r2SCAN_energy_eV": 0.64, "is": "V between the sites, with a displaced Cu atom 3.0 Å from it. Nearest to the guest are 4 O at 1.70 to 1.90 Å."}, "H": {"r2SCAN_energy_eV": 0.72, "is": "V between the sites. Nearest to the guest are 4 O at 1.71 to 2.07 Å."}}, "hops": [{"hop": 1, "between": ["A", "G"], "largest_moves": "O by 1.8 Å, Cu by 1.3 Å, Cu by 1.2 Å, O by 1.2 Å and V by 0.6 Å", "r2SCAN_energies_along_it_eV": [0.0, 0.04, 0.19, 0.51, 0.72, 0.8, 0.74, 0.67, 0.64]}, {"hop": 2, "between": ["E", "A"], "largest_moves": "V by 1.2 Å and Cu by 1.0 Å", "r2SCAN_energies_along_it_eV": [0.51, 0.58, 0.86, 0.31, 0.06, 0.0]}, {"hop": 3, "between": ["C", "E"], "largest_moves": "Cu by 1.0 Å and O by 1.0 Å", "r2SCAN_energies_along_it_eV": [0.39, 0.48, 0.6, 0.56, 0.52, 0.51]}, {"hop": 4, "between": ["F", "C"], "largest_moves": "O by 1.8 Å, O by 1.0 Å and V by 0.7 Å", "r2SCAN_energies_along_it_eV": [0.59, 0.62, 0.74, 0.88, 0.85, 0.81, 0.73, 0.75, 0.53, 0.45, 0.39]}, {"hop": 5, "between": ["H", "F"], "largest_moves": "O by 1.0 Å, Cu by 0.9 Å and V by 0.8 Å", "r2SCAN_energies_along_it_eV": [0.72, 0.93, 0.78, 0.69, 0.61, 0.59], "is_the_highest": true, "its_moments_or_occupations_change_on_the_way": true}, {"hop": 6, "between": ["B", "H"], "largest_moves": "Cu by 2.0 Å, Cu by 1.1 Å and V by 0.5 Å", "r2SCAN_energies_along_it_eV": [0.28, 0.35, 0.57, 0.69, 0.71, 0.79, 0.72]}, {"hop": 7, "between": ["D", "B"], "largest_moves": "Cu by 1.3 Å and V by 0.6 Å", "r2SCAN_energies_along_it_eV": [0.5, 0.66, 0.45, 0.32, 0.28]}], "a_sequence_of_hops_that_repeats": [1, 1, 2, 3, 4, 5, 6, 7, 7, 6, 5, 4, 3, 2], "at_the_highest_saddle": "Nearest to the guest are 3 O at 1.69 to 1.94 Å."}, "other_spins_with_energies_over_this_lowest_form": [{"unpaired_electrons": 3, "lowest_form_eV": {"r2SCAN_in_the_smaller_cell": 0.82}, "top_of_its_path_eV": {"r2SCAN_in_the_smaller_cell": 1.03}}], "r2SCAN_as_relaxed_by_sites_in_the_supercell_eV": {"96": 0.71, "192": 0.93, "96, for the larger cell's form and saddle": 0.65}, "structures": {"about": "The cells are the host's r²SCAN ones. The atoms are those within 4.5 Å of the guest, in Å from it, as r²SCAN relaxed them. The saddle needn't lie beside the lowest form.", "space_group": "Pn-3m (224)", "conventional_cell_ang": [[4.246, 0.0, 0.0], [0.0, 4.246, 0.0], [0.0, 0.0, 4.246]], "supercell_ang": [[8.491, 8.491, 8.491], [-8.491, 8.491, -8.491], [-8.491, 8.491, 8.491]], "lowest_form": ["V 0.00 0.00 0.00", "O -0.02 0.26 1.68", "O -1.62 -0.23 -0.44", "O 0.63 -1.75 -0.25", "O 0.44 1.75 -0.58", "Cu 2.21 -1.16 0.70", "Cu 1.74 1.03 -1.70", "Cu -1.76 1.20 1.63", "Cu -1.48 -0.96 -2.25", "Cu -0.51 -2.99 0.63", "Cu 1.38 2.98 0.49", "Cu -0.70 2.88 -1.55", "Cu -1.38 -0.91 2.97", "O 2.83 0.17 1.87", "Cu -3.09 -0.89 1.18", "Cu 1.56 1.15 2.88", "Cu 1.43 -2.95 -1.42", "Cu -2.95 0.99 -2.05", "O 2.70 -0.20 -2.66", "Cu 3.80 1.14 0.67", "Cu -1.25 0.92 -3.79", "Cu 1.46 -1.13 -3.67", "O 0.15 -1.91 3.70", "Cu 3.76 -1.17 -1.50", "Cu 1.29 -2.96 2.72", "Cu -2.84 3.09 0.52", "Cu -0.77 3.20 2.74", "O -3.79 1.95 -0.57", "O -3.84 -1.97 -0.29", "Cu -2.82 -3.01 -1.40", "O 0.26 2.13 3.83"], "highest_saddle": ["V 0.00 0.00 0.00", "O -0.01 1.17 -1.23", "O 1.43 -1.16 -0.24", "O -0.54 0.98 1.58", "Cu -2.32 0.04 1.19", "O -2.44 -0.86 -0.51", "Cu 0.51 -2.48 0.75", "Cu 2.60 -0.05 0.69", "Cu 0.55 2.48 0.95", "Cu -0.06 0.04 -2.78", "Cu 0.40 0.01 2.88", "Cu -1.48 -2.00 -1.59", "Cu -1.72 2.02 -2.17", "Cu 2.47 -2.07 -1.48", "Cu 2.51 2.26 -1.46", "Cu -1.66 2.09 2.61", "O 1.54 3.39 -0.38", "O -0.81 -3.23 1.80", "Cu -1.86 -2.07 2.78", "O -2.55 2.93 -0.62", "Cu -3.61 0.07 -1.62", "O 3.57 1.15 1.71", "Cu -3.64 -2.00 0.43", "O -0.57 -3.19 -2.64", "Cu 2.46 -2.07 2.77", "Cu -3.74 2.09 0.52", "O 1.43 -1.08 3.93", "Cu 2.51 2.23 2.77", "Cu 0.45 -2.15 -3.76", "O 3.37 1.05 -2.56", "Cu 2.37 -0.01 -3.69", "Cu -1.63 4.09 0.49"]}, "notes_on_the_results": {"doubts": ["The search reached its limit of time before it had tried every likely hop, so a lower path is likelier than usual."]}, "warnings_in_any_run_including_those_set_aside": {"cutoff_below_recommended": "The cutoff of 420 eV is below the recommended 500 eV.", "changed_orbitals": "An atom's p, d or f electrons moved to other orbitals or atoms between two SCF runs.", "changed_spin": "The magnetic moment of an atom or the cell changed by 0.5 Bohr magnetons between two SCF runs.", "neb_electronic_states": "The barrier may be based on energies from two different electronic states.", "neb_end_point": "The last end point has a residual force of 0.241 eV/Å, so the barrier from this end point is underestimated.", "barrier_in_doubt": "The path is highest at an end point, so it has no barrier, to the accuracy of force_tolerance.", "lost_moment": "At the first end point and the last end point: An atom or the cell lost its initial magnetic moment.", "gap_may_close": "At image 2 and image 3: The band gap may be spurious or overestimated because this calculation uses exact exchange with too few k-points."}, "run_times": ["a first look at one charge, with several r²SCAN relaxations side by side, in our DFT code (97 atoms): 1,376 s on 16 vCPUs (AMD EPYC).", "a stretch of the search, which is many r²SCAN relaxations and elastic bands, in our DFT code, 19 runs (97 atoms): 4,626 to 12,010 s each on 16 vCPUs (AMD EPYC).", "r²SCAN single point, in our DFT code, 6 runs (97 atoms): 38 to 89 s each on 16 vCPUs (AMD EPYC).", "a stretch of the search, which is many r²SCAN relaxations and elastic bands, in our DFT code, 6 runs (193 atoms): 5,064 to 7,386 s each on 32 vCPUs (AMD EPYC).", "r²SCAN single point, at the higher cutoff and on the finer mesh, in our DFT code, 4 runs (193 atoms): 692 to 895 s each on 16 vCPUs (AMD EPYC).", "relaxations in r²SCAN and then in HSE06, in our DFT code (97 atoms): 598 s on 16 vCPUs (AMD EPYC).", "elastic bands in r²SCAN and then in HSE06, with their ends' relaxations, in our DFT code, 3 runs (97 atoms): 2,163 to 3,877 s each on 16 vCPUs (AMD EPYC).", "elastic bands in r²SCAN and then in HSE06, with their ends' relaxations, in our DFT code, 4 runs (97 atoms): 2,446 to 4,944 s each on 32 vCPUs (AMD EPYC, Intel Xeon).", "HSE06 single point, in our DFT code (97 atoms): 432 s on 16 vCPUs (AMD EPYC)."]}